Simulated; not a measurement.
{"formula": "IrPt2Zn6", "space_group": "C2/m", "property": "optical response and colour of a metal", "method": {"name": "r²SCAN", "program": "dft", "known_error": "In our tests on 21 metals, its reflectance near 633 nm missed the measured one by 4 percentage points in the median, but by 19 to 28 in copper, TiN and AuAl₂, and in an earlier test by 38 in VN."}, "notes": ["The spectrum is that of independent particles, without local fields or spin–orbit coupling. The free electrons' damping isn't calculated, but taken as 0.1 eV. The transitions between bands are smeared by 0.1 eV, and their lifetimes, which would smooth peaks and dips, are left out.", "A reflectance is a flat surface's at normal incidence, and the colour is that of its mirror reflection in daylight. They and ε are means over polarisations. The film is free-standing and has that mean ε, and the sunlight is AM1.5G. The sphere is far smaller than the wavelength, and a value for a range is a mean over photon energy.", "The lowest plasmon is taken as the first energy at which ε₁ rises through zero with an ε₂ under 2, or under 5 if that zero is sharp. The strongest peak of energy loss can lie far higher. Over 8 eV ε₁ often grazes zero, so the plasmon can be many eV wide, and another zero could have counted. Its energy hasn't been tested against measurement."], "structure": {"cell": {"a": 8.055, "b": 3.959, "c": 8.089, "beta": 101.63}, "sites": [["Ir", "2a", 0, 0, 0], ["Pt", "4i", 0.3221, 0, 0.7638], ["Zn", "4i", 0.0032, 0, 0.3231], ["Zn", "4i", 0.3327, 0, 0.4383], ["Zn", "4i", 0.335, 0, 0.1]], "relaxed_in": "r²SCAN", "starting_structure": "a calculated one from the Alexandria database"}, "values": {"unscreened_plasma_energy_of_free_electrons_eV": 6.0, "least_unscreened_plasma_energy_over_polarisations_eV": 4.94, "polarisation_of_plasmon_and_onset": "in the direction in which the crystal conducts best", "lowest_plasmon_eV": 15.71, "interband_onset_eV": null, "reflectance_percent": {"450 nm": 52, "550 nm": 58, "633 nm": 60, "650 nm": 61}, "permittivity_at_633_nm": {"ε1": -5.8, "ε2": 17}, "interband_ε2": {"0.5 eV": 80, "0.75 eV": 42, "1 eV": 30, "1.25 eV": 25, "1.5 eV": 20, "2 eV": 17, "3 eV": 12, "5 eV": 8.5}, "plasmonic_quality_−ε1/ε2_at_633_nm": 0.34, "colour_CIELAB": {"L*": 81, "a*": 0, "b*": 6, "C*": 6}, "sunlight_absorbed_by_an_opaque_piece_percent": 35, "daylight_through_a_10_nm_film_percent": 27, "width_of_hyperbolic_range_eV": 0.0, "absorption_of_a_small_sphere_in_water_um2_per_um3": {"400 to 700 nm": 18, "700 to 1350 nm": 4.8}, "mean_interband_ε2_from_800_to_2500_nm": 36}, "ground_state": {"method": "r²SCAN", "program": "dft", "energy_above_hull_meV_per_atom": 76, "magnetic_order": "none"}, "notes_on_the_results": {"notes": ["The free electrons' plasma energy is 6.00 eV (7.2 at 14° from a, 5.7 along b and 4.9 at 25° from c). The plasmon is given for light polarised in the direction in which the crystal conducts best. With the transitions between bands, the lowest plasmon lies at 15.71 eV, where that polarisation's ε₁ rises through zero and ε₂, with the free electrons' part, is 1.4.", "For light polarised in the direction in which the crystal conducts best, the ε₂ of the transitions between bands is already over 1 at 0.3 eV, the lowest energy that is looked at, so no onset is given. A clear window, in which it stays under 1 just above the plasmon, is looked for only where the plasmon lies under 5 eV.", "At 633 nm, by axis, ε is −13 + 14i at 36° from a, −2.8 + 19i at 48° from c and −2.1 + 19i along b. Depending on the polarisation, the reflectance runs from 55 to 70%, a contrast of 15 points.", "The absorption of a small sphere of it in water has no strong, clear peak between 0.5 and 5 eV, but rises to 56 μm² per μm³ by 5 eV. The sphere's plasmon needs ε₁ near −3.5 and a small ε₂.", "From 4.12 eV to 5.37 eV, ε₁ is negative for one polarisation and positive for another. But to count as hyperbolic it has to be larger in size than ε₂ in both, and no such range is 0.05 eV wide. Within that stretch it comes nearest at 4.72 eV, where ε is −1.2 + 8.6i at 23° from a and 1.3 + 8.8i at 34° from c."]}, "run_times": {"this_property": ["r²SCAN single point with independent-particle optics (9 atoms, 540 k-points, 270-point k-mesh for the optics, 119 bands, k·p interpolation between the k-points): 3.0 min on 4 vCPUs (Intel Xeon)."]}}